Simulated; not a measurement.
{"formula": "Y5GeTe5", "space_group": "C2/m", "property": "electric field gradients and quadrupole couplings", "method": {"name": "r²SCAN+rVV10", "program": "dft", "known_error": "In our tests on 74 crystals, 83 quadrupole couplings of various elements lay typically 10% from the measured ones, and within 25% four times in five, though small ones can be far off."}, "notes": ["The gradients are for atoms at rest. Vzz is the tensor's principal value of largest size. A coupling is the size of eQVzz/h, for the isotope's tabulated quadrupole moment Q (Stone, IAEA, INDC(NDS)-0833, 2021). A site's number counts its element's sites in the structure's order.", "Spin–orbit coupling is left out, which can move the gradients at and beside Te. In our tests it moved some heavy elements' by next to nothing, and Bi's in Bi₂Se₃ by over half."], "caution": "Some of these results are doubtful; see the notes after them.", "structure": {"cell": {"a": 13.63, "b": 6.091, "c": 8.575, "beta": 108.66}, "sites": [["Y", "2a", 0, 0, 0], ["Y", "4i", 0.3433, 0, 0.16], ["Y", "4i", 0.3439, 0, 0.6822], ["Ge", "2b", 0, 0.5, 0], ["Te", "2d", 0, 0.5, 0.5], ["Te", "4i", 0.1644, 0, 0.8258], ["Te", "4i", 0.1713, 0, 0.3365]], "relaxed_in": "r²SCAN+rVV10", "starting_structure": "a calculated one from the Alexandria database"}, "values": {"sites": {"Y1": {"Vzz_1e21_V_per_m2": -3.95, "asymmetry": 0.21}, "Y2": {"Vzz_1e21_V_per_m2": -3.15, "asymmetry": 0.91}, "Y3": {"Vzz_1e21_V_per_m2": -2.6, "asymmetry": 0.32}, "Ge": {"Vzz_1e21_V_per_m2": 4.29, "asymmetry": 0.14, "Vzz_axis": "along b (towards a neighbouring Y)", "isotope": "73Ge", "quadrupole_coupling_size_MHz": 20.3, "highest_NQR_line_MHz": 3.39}, "Te1": {"Vzz_1e21_V_per_m2": -8.45, "asymmetry": 0.26}, "Te2": {"Vzz_1e21_V_per_m2": -2.97, "asymmetry": 0.01}, "Te3": {"Vzz_1e21_V_per_m2": 2.73, "asymmetry": 0.58}}}, "ground_state": {"method": "r²SCAN+rVV10", "program": "dft", "energy_above_hull_meV_per_atom": 0, "magnetic_order": "none"}, "notes_on_the_results": {"notes": ["By Löwdin's projections, Ge's p orbital along the axis of Vzz holds 1.13 electrons, and the two across it 1.18 each on average. These counts move charge from anions to cations, so they compare only between sites with like neighbours, and to about 0.03 electron. In our tests an imbalance of under 0.2 electron followed the gradient poorly.", "At Y1, Y2, Y3, Te1, Te2 and Te3, a coarser mesh of k-points may change the gradient by up to a quarter, or by 0.04 × 10²¹ V/m² where it is small.", "Where the asymmetry is near 1, Vzz's sign and axis say little."]}, "run_times": {"this_property": ["r²SCAN+rVV10 single point with electric field gradients, 2 runs (11 atoms): 17 s (288 k-points) and 28 s (576 k-points) on 16 vCPUs (AMD EPYC).", "r²SCAN+rVV10 single point (11 atoms, 288 k-points): 25 s on 16 vCPUs (AMD EPYC).", "Together these used 19 vCPU-minutes."]}}